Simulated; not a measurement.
{"formula": "Na2WF6", "space_group": "P4_2/mnm", "property": "magnetic ground state among collinear orders", "method": {"name": "r²SCAN+U (U = 3 eV on W)", "program": "dft", "known_error": "On oxides and halides with a U in our tests, it told rightly whether a magnet has a net moment or is an antiferromagnet in 158 of 184, missed measured ordered moments by 0.3 μB on average, and gave an order to 10 of 11 that really have none. Its competing phases and elements may have used any of our builds. Put on one zero, their energies agreed within 0.13 meV per atom in nine of ten, but about one magnetic run in fifty ended in another state."}, "notes": ["The moments are spins alone, and a site's is that within a sphere whose radius is about 0.4 of its atom's shortest bond. That holds only a third to three quarters of a 4d or 5d ion's spin.", "A label such as F2 counts that element's sites, in the structure's order.", "The values with spin–orbit coupling rest on a further run, with no atom moved and the spins started along c. All the others leave it out.", "The gap in r²SCAN+U may be too narrow, but a U on Mo or W can also open a gap in a crystal that is really a metal.", "The magnetic orders were compared without spin–orbit coupling, which is strong on W, and can change which is lowest."], "caution": "Some of these results are doubtful; see the notes after them.", "structure": {"cell": {"a": 4.969, "c": 10.298}, "sites": [["Na", "4e", 0, 0, 0.3353], ["W", "2a", 0, 0, 0], ["F", "4f", 0.2791, 0.2791, 0], ["F", "8j", 0.3187, 0.3187, 0.3514]], "relaxed_in": "r²SCAN+U (U = 3 eV on W)", "starting_structure": "a calculated one from the Alexandria database"}, "values": {"magnetic_order": "ferromagnetic", "kind_of_order_is_decided_in_this_method": false, "net_moment_μB_per_formula_unit": 2.0, "magnetisation_T": 0.18, "site_moments_μB": {"W": 0.93, "F2": 0.03}, "with_spin_orbit": {"sizes_of_spin_moments_μB": {"W": 0.9}, "net_spin_moment_μB_per_formula_unit": 1.94}, "without_it_on_the_same_k_points": {"sizes_of_spin_moments_μB": {"W": 0.93}, "net_spin_moment_μB_per_formula_unit": 2.0}, "list_of_orders": [{"order": "parallel spins", "energy_meV_per_magnetic_atom": 0}, {"order": "spins opposed in none of the W–W pairs at 4.97 Å and half at 6.23 Å", "energy_meV_per_magnetic_atom": 0.0}, {"order": "spins opposed in none of the W–W pairs at 4.97 Å and all at 6.23 Å", "energy_meV_per_magnetic_atom": 0.1}, {"order": "spins opposed in half of the W–W pairs at 4.97 Å and half at 6.23 Å", "energy_meV_per_magnetic_atom": 0.1}, {"order": "spins opposed in all of the W–W pairs at 4.97 Å and half at 6.23 Å", "energy_meV_per_magnetic_atom": 0.3}]}, "ground_state": {"method": "r²SCAN+U", "program": "dft", "energy_above_hull_meV_per_atom": 0}, "notes_on_the_results": {"notes": ["By their coarse meshes of k-points, the list's energies can be several meV off.", "The lowest orders that were compared lie within 1 meV per magnetic atom of each other, so in this method the crystal would order only below about 10 K, if at all, unless other pairs of spins couple more strongly.", "The lowest calculated mixture of competing phases rests on the fitted energy of W, with which that metal's compounds are usually off by 0.1 eV for each of its atoms, and seldom by over 0.3. Alloys and other metal-rich compounds of W are left out in r²SCAN+U, and one of them might lower the mixture.", "The magnetic order is undecided, since the lowest states are too close to rank with confidence. One of them has opposed spins and no net moment, and the values are for another.", "This is the lowest state found from six collinear starts. The list's distances and energies, per W, are from rougher runs with fewer k-points, on the structure relaxed from parallel spins. With the full k-points, and relaxed only where that promised a gain, the best other state lies within 0.1 meV per W of it. In the rougher runs, an opposed order at +0.3 meV per W has a gap in r²SCAN+U that is 0.12 eV wider than parallel spins'. The list leaves out the state without moments, which lies at +1370.", "The electrons with a U may settle in several states, and this is the lowest that a search found in this cell."]}}